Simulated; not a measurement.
{"formula": "MgGeSiO5", "space_group": "C2/c", "property": "electric field gradients and quadrupole couplings", "method": {"name": "r²SCAN", "program": "dft", "known_error": "In our tests on 74 crystals, 83 quadrupole couplings of various elements lay typically 10% from the measured ones, and within 25% four times in five, though small ones can be far off."}, "notes": ["The gradients are for atoms at rest. Vzz is the tensor's principal value of largest size. A coupling is the size of eQVzz/h, for the isotope's tabulated quadrupole moment Q (Stone, IAEA, INDC(NDS)-0833, 2021). A site's number counts its element's sites in the structure's order.", "The remaining notes are on the crystal's structure and ground state.", "The gap in r²SCAN is typically 20 to 30% too narrow, by our tests."], "structure": {"cell": {"a": 6.993, "b": 8.044, "c": 6.833, "beta": 117.78}, "sites": [["Mg", "4e", 0, 0.3115, 0.25], ["Ge", "4a", 0, 0, 0], ["Si", "4e", 0, 0.65, 0.25], ["O", "4e", 0, 0.0703, 0.25], ["O", "8f", 0.0257, 0.2366, 0.5658], ["O", "8f", 0.1942, 0.4872, 0.8606]], "relaxed_in": "r²SCAN", "starting_structure": "a calculated one from the Alexandria database"}, "values": {"sites": {"Mg": {"Vzz_1e21_V_per_m2": -3.5, "asymmetry": 0.43, "Vzz_axis": "along b (towards a neighbouring O)", "isotope": "25Mg", "quadrupole_coupling_size_MHz": 16.8, "highest_NQR_line_MHz": 4.88}, "Ge": {"Vzz_1e21_V_per_m2": -10.4, "asymmetry": 0.6, "isotope": "73Ge", "quadrupole_coupling_size_MHz": 49.4, "highest_NQR_line_MHz": 7.99}, "Si": {"Vzz_1e21_V_per_m2": 1.44, "asymmetry": 0.36}, "O1": {"Vzz_1e21_V_per_m2": 11.4, "asymmetry": 0.75, "isotope": "17O", "quadrupole_coupling_size_MHz": 7.08, "highest_NQR_line_MHz": 1.95}, "O2": {"Vzz_1e21_V_per_m2": 6.97, "asymmetry": 0.61, "isotope": "17O", "quadrupole_coupling_size_MHz": 4.31, "highest_NQR_line_MHz": 1.22}, "O3": {"Vzz_1e21_V_per_m2": 8.11, "asymmetry": 0.71, "isotope": "17O", "quadrupole_coupling_size_MHz": 5.02, "highest_NQR_line_MHz": 1.39}}}, "ground_state": {"method": "r²SCAN", "program": "dft", "energy_above_hull_meV_per_atom": 47, "magnetic_order": "none"}, "run_times": {"this_property": ["r²SCAN single point with electric field gradients (16 atoms, 256 k-points): 6 s on 16 vCPUs (AMD EPYC)."]}}